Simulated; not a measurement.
{"formula": "ZrCo2Ga5", "space_group": "I4/mmm", "property": "magnetocrystalline anisotropy and orbital moments", "method": {"name": "r²SCAN with spin–orbit coupling, in the projected form, by second variation, summed by tetrahedra", "program": "dft", "known_error": "On 20 ferromagnetic metals in our tests, given their measured structures and orders, it had the measured easy direction for 16 and the anisotropy constant within a factor of two for 10, but another order can reverse its sign. r²SCAN has no unique form for spins that can tilt. On 60 random magnets with small cells, in the DFT code but with smearing, older PAW data and coarser k-meshes, the spin–orbit part in its multicollinear form, which we trust less, differed from the projected form's by a median of 21%, and had the other sign for 6. In the projected form, second variation came within 10% of self-consistent runs for 56 of the 58 of those that had both."}, "notes": ["The anisotropy is for 0 K, and includes the dipolar energy. We haven't tested the orbital moments against measurements.", "The remaining notes are on the crystal's structure and ground state.", "r²SCAN puts the magnetic metals Cr, Fe and Co too low in energy beside many of their compounds, so one that has been made can seem unstable, most of all where that element is among its competing phases."], "caution": "The crystal's structure or ground state is in some doubt; see the notes after the results.", "structure": {"cell": {"a": 3.952, "c": 14.751}, "sites": [["Zr", "2a", 0, 0, 0], ["Co", "4e", 0, 0, 0.2374], ["Ga", "2b", 0, 0, 0.5], ["Ga", "8g", 0, 0.5, 0.1492]], "relaxed_in": "r²SCAN", "starting_structure": "a calculated one, made by putting other elements into a structure from the Materials Project or the Crystallography Open Database and relaxing it with the learned potential PET-OMat"}, "values": {"anisotropy_constant_MJ_per_m3": -0.19, "anisotropy_energy_meV_per_magnetic_atom": -0.067, "easy_plane_at_right_angles_to": "c", "direction_is_clear_of_the_k_point_error": true, "spin_magnetisation_T": 0.09, "orbital_moments_μB": {"spins along c": {"Zr": 0.002, "Co": 0.019}, "spins along a": {"Zr": 0.0, "Co": 0.018}}}, "ground_state": {"method": "r²SCAN", "program": "dft", "energy_above_hull_meV_per_atom": 20, "magnetic_order": "ferromagnetic", "kind_of_order_is_decided_in_this_method": false}, "notes_on_the_results": {"notes": ["Spin–orbit coupling is added to the collinear state by second variation. In r²SCAN the spin moments within atomic spheres are Co 0.52 μB.", "The spins lie in the plane at right angles to c. Along c they cost 0.067 meV per magnetic atom more, so K = −0.186 MJ/m³, to within about 0.006 from the k-points and how they are summed.", "In meV per magnetic atom, the energy along a less that along c is made of −0.061 from spin–orbit coupling in second variation with smearing, −0.004 from removing the smearing and −0.002 from the dipolar fields between the atoms (without a sample's shape). Half the change in each element's spin–orbit energy is Zr −0.002, Co −0.055, Ga −0.003. That splits what two elements cause together equally between them, and would add up to the first part if second order were exact.", "Orbital moments are means over a site's atoms, projected on orthogonalised (Löwdin) atomic orbitals, in second variation, and positive where parallel to the atom's spin.", "The anisotropy field 2|K|/M would be 5.4 T, but no field, magnetic hardness or energy product is given as a value where μ₀M is under 0.2 T.", "The dipolar part is summed over the spin density of the run without spin–orbit coupling. It leaves out each atom's field on itself, taking an atom to be all the points that lie nearest to it.", "In its projected form, r²SCAN sees the spin density only along the direction that is being tested, so a tilt of the spins away from that direction has no exchange field.", "The finest k-mesh has 4,096 points. The directions' energies are summed on it by tetrahedra, which have no smearing but converge more slowly with the k-mesh. The density, the spin and orbital moments and the elements' shares have a Gaussian smearing of 0.1 eV. The PAW data and the cutoff, of 561 eV, are the defaults of the DFT code.", "The remaining notes are on the crystal's structure and ground state.", "The magnetic order is undecided, since the lowest states are too close to rank with confidence. DFT often gives a metal weak moments that the real one lacks, so this one's may not be real."]}, "run_times": {"this_property": ["r²SCAN single point (8 atoms, 512 k-points, spin-polarised): 17 s on 4 vCPUs (Intel Xeon).", "NumPy and SciPy, dipolar sum over the spin density: 3 s on 4 vCPUs (Intel Xeon).", "r²SCAN single point with force-theorem magnetic anisotropy, continued from the converged state, 2 runs (8 atoms, 512 k-points, spin-polarised): 34 s and 2.2 min (4,096-point k-mesh for the non-self-consistent bands) on 4 vCPUs (Intel Xeon).", "Together these used 13 vCPU-minutes."]}}